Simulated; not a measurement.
{"formula": "Cu2Zn", "space_group": "Cmcm", "property": "orbital make-up of the electronic states", "method": {"name": "r²SCAN, with Löwdin's projections of the states", "program": "our DFT code", "known_error": "In our tests on 61 crystals, our DFT code and VASP agreed within 0.05 eV on a centre and 1 point on a share nine times in ten, but another choice of orbitals often changes a share by 10 to 60% of itself, and typically moves a centre by 0.1 eV, or by 0.3 for an early metal's d and 0.7 for a metal's p."}, "notes": ["Our DFT code projects the states on free atoms' orbitals, made orthogonal by Löwdin's method, and our own script averages over energy, so counts and shares are approximate.", "A shell's centre is the mean energy of the middle 80% of its filled states, over all its element's atoms, and its marks are the means around their 10% and 90% points. Its count includes its share of the bonds, so a formally empty shell has one too.", "In our tests against measurement (in arXiv:1505.05245 and arXiv:2007.11150), r²SCAN put the d states of Zn and Cd 1.6 to 3.2 eV too high.", "Energies are from the Fermi level, and states are counted down to −12 eV, or −17 for Zn 3d. A shell may have gaps between its marks, so its centre is a mean and needn't be a level. Weight in a distant band can pull a mark far out, and the centre too.", "Densities of states are of both spins, and are converged to about 5%, except beside narrow peaks and in dips. Those at the Fermi level are averaged over about 0.1 eV, so beside a steep edge they take in its tail."], "caution": "Some of these results are doubtful; see the notes after them.", "structure": {"cell": {"a": 7.711, "b": 4.446, "c": 4.224}, "sites": [["Cu", "8g", 0.1681, 0.1685, 0.25], ["Zn", "4c", 0, 0.6759, 0.25]], "relaxed_in": "r²SCAN", "starting_structure": "a calculated one from the Alexandria database"}, "values": {"filled_shells": {"Cu 3d": {"electrons_per_atom": 9.8, "centre_eV": -3.25, "lower_mark_eV": -4.5, "upper_mark_eV": -2.2}, "Zn 3d": {"electrons_per_atom": 10.0, "centre_eV": -7.75, "lower_mark_eV": -8.1, "upper_mark_eV": -7.1}}, "states_at_the_fermi_level_per_eV_per_atom": 0.25, "mean_states_per_eV_per_atom_in_ranges_from_the_fermi_level": {"−1.5 to 0 eV": 0.32, "−0.3 to 0 eV": 0.27, "0 to 0.3 eV": 0.26, "0 to 1.5 eV": 0.25}, "shares_at_the_fermi_level_percent": {"Cu 3d": 20, "Zn 3d": 1, "the rest": 79}, "states_at_the_fermi_level_per_eV_per_atom_of_its_element": {"Cu 3d": 0.075, "Zn 3d": 0.007}}, "ground_state": {"method": "r²SCAN", "program": "our DFT code", "energy_above_hull_meV_per_atom": 5, "magnetic_order": "none"}, "notes_on_the_results": {"notes": ["Within 1.5 eV of the Fermi level the density of states, per eV and atom and averaged over about 0.1 eV, is highest (0.41) at the lower end of that range. Within 1.5 eV of the Fermi level it is lowest (0.22) at the upper end of that range.", "The rest of the states lies in shells that aren't named, such as most elements' outer s, or in no orbital, as between the atoms. At the Fermi level it is so large that the named shells are a poor description. Most metals' empty p shells aren't projected on, so their neighbours' counts and shares take in part of that weight."]}, "run_times": {"this_property": ["Our DFT code, r²SCAN single point with density of states (6 atoms, 9×9×9 k-mesh, 4,624-point k-mesh for the density of states): 16 s on 16 vCPUs (AMD EPYC)."]}}